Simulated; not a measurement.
{"material": "Ni₃Si on F-terminated diamond(001)", "family": "contacts to diamond", "design": {"semiconductor": "diamond", "face": "(001)", "contact": "Ni3Si", "termination": "F"}, "name": "Ni₃Si on F-terminated diamond(001)", "semiconductor": "diamond", "semiconductor_face": "(001)", "contact": "Ni3Si", "contact_structure": "Cu₃Au type", "contact_space_group": "Pm-3m", "spin": "none, so any magnetic order is left out", "terminating_element": "F", "segregated_element": null, "method": "Periodic cells of alternating semiconductor and contact, each with two interfaces and its own orientation of the contact, which takes the strain. The learned potential PET-MAD chose each cell's endings and arrangement. Our DFT code then relaxed all but the semiconductor's middle in r²SCAN (PAW, 480 eV). A barrier joins r²SCAN's Fermi level to the bulk's HSE06 band edges through the electrostatic potential in that middle, with spin–orbit coupling in the valence edge. It and the interface energy are means of the cell's two interfaces. The interface energy is against the bulk semiconductor and the strained contact, whose strain energy is the learned potential's, at the chemical potentials given, which are in the middle of any range that is left free, and against the pure element for any added atoms. That with no reservoir has each cell at the potentials that favour it least, of those that the two crystals allow. A relaxation has settled once its forces are under 0.12 eV/Å and the next step promises under 0.03 eV, or once they are under 0.35 eV/Å and two steps have gained under 0.03 eV.", "check_against_measurements": {"summary": "This method failed its comparison with measurements on such contacts. Against published hole barriers of 38 contacts on bare or terminated diamond, it was 0.62 eV off (root mean square), and 0.31 eV too high on average. The difference between two contacts or terminations was 0.66 eV off, which ties with the 0.67 eV of predicting none. Compounds and interface energies are unchecked. That comparison came before terminated faces were made to keep their order, and a rerun of most of those cases was no better. The calculated gap is 5.30 eV, against a measured 5.47 (as quoted by Baumann and Nemanich, Journal of Applied Physics 83, 2072, 1998). So these values are this method's, and aren't known to be a real contact's.", "properties": {}}, "notes": ["with one cell, the barrier is that of the arrangement found, and another search could give a different one", "the interface energy includes the added atoms' binding, against their own gas or crystal, so it can be negative", "every interface is clean and at 0 K; the search lets the outer 3 to 4 Å of each crystal mix, which for a reactive metal can take up most or all of the contact, as that may be only 11 Å thick", "the search is short and can miss the lowest arrangement, and the barriers have no image lowering or band bending", "the k-mesh is shifted to leave out the zone's centre, so states at a band's very edge aren't sampled; a negative barrier means that the Fermi level lies in the band, and its size is rough", "VASP supplied the band edges' small steps from the k-mesh to the true extrema, and the spin–orbit shift", "each face has one terminating atom for each of its outer atoms, and the search favoured arrangements that keep that layer on it under the contact"], "electron_barrier_eV": 1.33, "hole_barrier_eV": 3.97, "hse06_band_gap_eV": 5.3, "interface_energy_J_per_m2": -2.18, "interface_energy_with_no_reservoir_J_per_m2": -1.82, "values_are": "means over the cells", "cells_without_a_result": 0, "barrier_standard_error_eV": 0.23, "barrier_standard_error_is": "from the 0.23 eV by which such a contact's cells usually scatter", "chemical_potentials_against_the_elements_eV": {"C": 0.0, "Ni": -0.29, "Si": -0.87}, "cells": [{"contact_face": "(100)", "contact_strains_percent": [2.8, 2.8], "area_angstrom2": 25.4, "formula": "C84F8Ni26Si10", "electron_barrier_eV": 1.33, "hole_barrier_eV": 3.97, "interface_energy_J_per_m2": -2.18, "k_mesh": [6, 6, 1], "largest_force_eV_per_angstrom": 0.315, "relaxation_settled": true, "thickest_mixed_layer_angstrom": 0.0, "contact_atoms": 36, "contact_atoms_over_3.6_angstrom_from_the_semiconductors": 36, "structure_from_the_learned_potential": {"lattice_angstrom": [[5.035, 0.0, 0.0], [0.0, 5.035, 0.0], [0.026, -0.072, 39.415]], "species": ["Ni", "Ni", "Ni", "Ni", "Si", "Si", "Ni", "Ni", "F", "F", "F", "F", "C", "C", "C", "C", "C", "C", "C", "C", "C", "C", "C", "C", "C", "C", "C", "C", "C", "C", "C", "C", "C", "C", "C", "C", "C", "C", "C", "C", "C", "C", "C", "C", "C", "C", "C", "C", "C", "C", "C", "C", "C", "C", "C", "C", "C", "C", "C", "C", "C", "C", "C", "C", "C", "C", "C", "C", "C", "C", "C", "C", "C", "C", "C", "C", "C", "C", "C", "C", "C", "C", "C", "C", "C", "C", "C", "C", "C", "C", "C", "C", "C", "C", "C", "C", "F", "F", "F", "F", "Ni", "Ni", "Si", "Si", "Ni", "Ni", "Ni", "Ni", "Ni", "Ni", "Si", "Si", "Ni", "Ni", "Ni", "Ni", "Ni", "Ni", "Si", "Si", "Ni", "Ni", "Ni", "Ni", "Ni", "Ni", "Si", "Si"], "cartesian_positions_angstrom": [[2.487, 2.52, -14.687], [2.488, 5.038, -14.652], [-0.03, 2.52, -14.65], [-0.031, 5.037, -14.616], [3.739, 1.273, -13.119], [1.24, 3.771, -13.119], [1.258, 1.284, -12.939], [3.716, 3.747, -12.939], [3.769, 3.774, -10.104], [1.261, 1.249, -10.105], [1.3, 3.772, -10.082], [3.749, 1.262, -10.076], [4.232, 3.774, -8.82], [0.818, 3.766, -8.814], [4.226, 1.255, -8.809], [0.809, 1.253, -8.812], [1.184, 2.51, -8.012], [3.855, 5.032, -8.016], [3.86, 2.517, -8.015], [1.176, 5.028, -8.016], [2.515, -0.004, -7.203], [2.523, 2.514, -7.196], [5.031, -0.002, -7.031], [5.04, 2.514, -7.031], [2.514, 3.774, -6.272], [2.521, 1.254, -6.277], [-0.001, 3.773, -6.178], [5.037, 1.258, -6.179], [3.761, 3.774, -5.336], [1.27, 3.773, -5.335], [1.276, 1.258, -5.343], [3.764, 1.255, -5.341], [3.763, 5.033, -4.447], [1.272, 5.034, -4.447], [3.764, 2.513, -4.45], [1.272, 2.514, -4.449], [2.518, 2.518, -3.561], [2.518, 0.0, -3.561], [0.0, 2.518, -3.561], [0.0, 0.0, -3.561], [2.518, 3.777, -2.67], [2.518, 1.259, -2.67], [0.0, 3.777, -2.67], [0.0, 1.259, -2.67], [3.777, 1.259, -1.78], [3.777, 3.777, -1.78], [1.259, 1.259, -1.78], [1.259, 3.777, -1.78], [3.777, 2.518, -0.89], [3.777, 5.036, -0.89], [1.259, 2.518, -0.89], [1.259, 5.036, -0.89], [0.0, 0.0, 0.0], [0.0, 2.518, 0.0], [2.518, 0.0, 0.0], [2.518, 2.518, 0.0], [0.0, 1.259, 0.89], [0.0, 3.777, 0.89], [2.518, 1.259, 0.89], [2.518, 3.777, 0.89], [1.259, 3.777, 1.78], [1.259, 1.259, 1.78], [3.777, 3.777, 1.78], [3.777, 1.259, 1.78], [1.259, 0.0, 2.67], [1.259, 2.518, 2.67], [3.777, 0.0, 2.67], [3.777, 2.518, 2.67], [2.518, 2.518, 3.561], [2.518, 0.0, 3.561], [5.036, 2.518, 3.561], [5.036, 0.0, 3.561], [2.514, 1.247, 4.454], [2.517, 3.792, 4.45], [0.002, 1.244, 4.452], [5.038, 3.787, 4.451], [3.777, 1.247, 5.337], [1.26, 3.788, 5.341], [3.778, 3.795, 5.338], [1.256, 1.241, 5.339], [3.777, 2.52, 6.178], [1.259, 2.513, 6.178], [3.778, 0.004, 6.283], [1.258, 5.035, 6.28], [5.037, 2.51, 7.037], [2.517, 2.521, 7.036], [2.516, 0.002, 7.207], [5.037, 5.03, 7.21], [0.001, 1.334, 8.022], [5.039, 3.688, 8.022], [2.522, 3.699, 8.016], [2.519, 1.341, 8.017], [3.778, 1.704, 8.814], [1.266, 3.33, 8.812], [3.778, 3.319, 8.819], [1.26, 1.714, 8.818], [1.266, 3.803, 10.088], [3.78, 1.23, 10.092], [1.265, 1.25, 10.105], [3.775, 3.783, 10.106], [3.764, 3.691, 12.903], [1.269, 1.211, 12.903], [1.26, 3.702, 13.089], [3.769, 1.2, 13.09], [2.513, 4.969, 14.613], [5.031, 4.968, 14.597], [2.513, 2.451, 14.637], [5.03, 2.451, 14.622], [3.781, 3.722, 16.314], [1.246, 1.179, 16.313], [1.253, 3.716, 16.337], [3.78, 1.186, 16.337], [2.513, 4.968, 18.006], [5.031, 2.45, 18.002], [2.513, 2.449, 17.987], [5.031, 4.967, 18.021], [3.762, 3.696, 19.692], [1.265, 1.202, 19.692], [1.263, 3.704, 19.692], [3.77, 1.197, 19.692], [2.513, 4.967, 21.38], [5.031, 2.449, 21.38], [2.513, 2.448, 21.402], [5.031, 4.966, 21.358], [3.79, 3.724, 23.07], [1.237, 1.172, 23.069], [1.249, 3.716, 23.048], [3.783, 1.182, 23.048]]}, "structure_relaxed_in_r2scan": {"lattice_angstrom": [[5.035, 0.0, 0.0], [0.0, 5.035, 0.0], [0.024, -0.073, 40.181]], "species": ["Ni", "Ni", "Ni", "Ni", "Si", "Si", "Ni", "Ni", "F", "F", "F", "F", "C", "C", "C", "C", "C", "C", "C", "C", "C", "C", "C", "C", "C", "C", "C", "C", "C", "C", "C", "C", "C", "C", "C", "C", "C", "C", "C", "C", "C", "C", "C", "C", "C", "C", "C", "C", "C", "C", "C", "C", "C", "C", "C", "C", "C", "C", "C", "C", "C", "C", "C", "C", "C", "C", "C", "C", "C", "C", "C", "C", "C", "C", "C", "C", "C", "C", "C", "C", "C", "C", "C", "C", "C", "C", "C", "C", "C", "C", "C", "C", "C", "C", "C", "C", "F", "F", "F", "F", "Ni", "Ni", "Si", "Si", "Ni", "Ni", "Ni", "Ni", "Ni", "Ni", "Si", "Si", "Ni", "Ni", "Ni", "Ni", "Ni", "Ni", "Si", "Si", "Ni", "Ni", "Ni", "Ni", "Ni", "Ni", "Si", "Si"], "cartesian_positions_angstrom": [[2.493, 2.512, -15.493], [2.493, 5.031, -15.198], [-0.026, 2.512, -15.2], [-0.026, 5.031, -14.929], [3.695, 1.309, -13.685], [1.291, 3.715, -13.692], [1.422, 1.442, -13.486], [3.563, 3.583, -13.486], [3.776, 3.778, -10.106], [1.275, 1.259, -10.09], [1.267, 3.783, -10.104], [3.767, 1.263, -10.096], [4.228, 3.776, -8.837], [0.815, 3.782, -8.834], [4.228, 1.261, -8.829], [0.814, 1.262, -8.825], [1.186, 2.526, -8.024], [3.86, 5.034, -8.027], [3.859, 2.52, -8.024], [1.185, 5.035, -8.022], [2.525, 0.005, -7.21], [2.523, 2.522, -7.209], [5.037, -0.0, -7.038], [5.041, 2.52, -7.038], [2.518, 3.782, -6.284], [2.519, 1.263, -6.284], [0.003, 3.777, -6.181], [5.039, 1.26, -6.187], [3.765, 3.777, -5.339], [1.274, 3.776, -5.339], [1.272, 1.26, -5.342], [3.769, 1.258, -5.346], [3.763, 5.038, -4.453], [1.272, 5.036, -4.453], [3.763, 2.514, -4.454], [1.272, 2.517, -4.452], [2.518, 2.518, -3.561], [2.518, 0.0, -3.561], [0.0, 2.518, -3.561], [0.0, 0.0, -3.561], [2.518, 3.777, -2.67], [2.518, 1.259, -2.67], [0.0, 3.777, -2.67], [0.0, 1.259, -2.67], [3.777, 1.259, -1.78], [3.777, 3.777, -1.78], [1.259, 1.259, -1.78], [1.259, 3.777, -1.78], [3.777, 2.518, -0.89], [3.777, 5.036, -0.89], [1.259, 2.518, -0.89], [1.259, 5.036, -0.89], [0.0, 0.0, 0.0], [0.0, 2.518, 0.0], [2.518, 0.0, 0.0], [2.518, 2.518, 0.0], [0.0, 1.259, 0.89], [0.0, 3.777, 0.89], [2.518, 1.259, 0.89], [2.518, 3.777, 0.89], [1.259, 3.777, 1.78], [1.259, 1.259, 1.78], [3.777, 3.777, 1.78], [3.777, 1.259, 1.78], [1.259, 0.0, 2.67], [1.259, 2.518, 2.67], [3.777, 0.0, 2.67], [3.777, 2.518, 2.67], [2.518, 2.518, 3.561], [2.518, 0.0, 3.561], [5.036, 2.518, 3.561], [5.036, 0.0, 3.561], [2.52, 1.246, 4.452], [2.518, 3.79, 4.45], [0.002, 1.246, 4.451], [5.035, 3.79, 4.451], [3.779, 1.244, 5.34], [1.259, 3.787, 5.338], [3.775, 3.79, 5.34], [1.26, 1.246, 5.341], [3.779, 2.517, 6.18], [1.264, 2.518, 6.181], [3.78, -0.001, 6.285], [1.261, 5.033, 6.28], [5.04, 2.515, 7.032], [2.521, 2.521, 7.036], [2.519, -0.002, 7.205], [5.04, 5.034, 7.206], [0.006, 1.336, 8.019], [5.036, 3.697, 8.017], [2.524, 3.701, 8.023], [2.53, 1.337, 8.017], [3.785, 1.704, 8.827], [1.26, 3.327, 8.819], [3.781, 3.325, 8.829], [1.268, 1.705, 8.822], [1.26, 3.789, 10.085], [3.791, 1.254, 10.099], [1.263, 1.249, 10.093], [3.78, 3.778, 10.102], [3.588, 3.513, 13.254], [1.445, 1.364, 13.254], [1.318, 3.639, 13.467], [3.714, 1.239, 13.466], [2.517, 4.956, 14.967], [5.034, 4.957, 14.691], [2.517, 2.439, 15.258], [5.034, 2.439, 14.96], [3.936, 3.856, 16.621], [1.098, 1.022, 16.621], [1.204, 3.75, 16.672], [3.829, 1.128, 16.672], [2.517, 4.957, 18.294], [5.034, 2.439, 18.298], [2.517, 2.439, 18.049], [5.035, 4.957, 18.552], [3.622, 3.545, 19.965], [1.411, 1.333, 19.965], [1.308, 3.649, 19.966], [3.726, 1.23, 19.966], [2.517, 4.957, 21.635], [5.035, 2.439, 21.635], [2.517, 2.439, 21.881], [5.034, 4.957, 21.381], [3.934, 3.857, 23.315], [1.1, 1.022, 23.315], [1.206, 3.75, 23.266], [3.827, 1.129, 23.265]]}}], "notes_on_the_results": {"notes": ["the search could add or remove atoms at the chemical potentials given, as if from a reservoir, and the interface energy includes what that gained; had the two crystals been their only source, with pure elements left over, the same cells would give −1.82 J/m², or less if those elements reacted in turn"]}, "run_times": ["structure search with the learned potential PET-MAD (128 atoms): 1,237 s on 16 vCPUs (AMD EPYC).", "r²SCAN relaxation in our DFT code (128 atoms): 468 s on 16 vCPUs (Intel Xeon).", "r²SCAN single point in our DFT code (128 atoms): 700 s on 16 vCPUs (Intel Xeon)."]}